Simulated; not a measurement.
{"formula": "Na2HgCdF8", "space_group": "P-1", "property": "orbital make-up of the electronic states", "method": {"name": "r²SCAN, with Löwdin's projections of the states", "program": "our DFT code", "known_error": "In our tests on 61 crystals, our DFT code and VASP agreed within 0.05 eV on a centre and 1 point on a share nine times in ten, but another choice of orbitals often changes a share by 10 to 60% of itself, and typically moves a centre by 0.1 eV, or by 0.3 for an early metal's d and 0.7 for a metal's p."}, "notes": ["Our DFT code projects the states on free atoms' orbitals, made orthogonal by Löwdin's method, and our own script averages over energy, so counts and shares are approximate.", "A shell's centre is the mean energy of the middle 80% of its filled states, over all its element's atoms, and its marks are the means around their 10% and 90% points. Its count includes its share of the bonds, so a formally empty shell has one too.", "What a shell has below the lowest energy that is counted, as in the 2s bands of N, O and F, is left out, so its count can be short.", "In our tests against measurement (in arXiv:1505.05245 and arXiv:2007.11150), r²SCAN put the d states of Zn and Cd 1.6 to 3.2 eV too high.", "Energies are from the Fermi level, and states are counted down to −12 eV, or −17 for Hg 5d and Cd 4d. A shell may have gaps between its marks, so its centre is a mean and needn't be a level. Weight in a distant band can pull a mark far out, and the centre too.", "Densities of states are of both spins, and are converged to about 5%, except beside narrow peaks and in dips. Those at the Fermi level are averaged over about 0.1 eV, so beside a steep edge they take in its tail.", "The rest of the states lies in shells that aren't named, such as most elements' outer s, or in no orbital, as between the atoms. Most metals' empty p shells aren't projected on, so their neighbours' counts and shares take in part of that weight.", "These states are calculated without spin–orbit coupling, which would split Hg 5d.", "The remaining notes are on the crystal's structure and ground state.", "Without a U, r²SCAN can turn an insulating oxide or halide with moments into a metal.", "r²SCAN can give a metal moments that are too large, or that the real one lacks, and can choose the wrong order."], "structure": {"cell": {"a": 3.86, "b": 5.425, "c": 7.762, "alpha": 83.59, "beta": 88.55, "gamma": 83.7}, "sites": [["Na", "2i", 0.4986, 0.4929, 0.2597], ["Hg", "1a", 0, 0, 0], ["Cd", "1b", 0, 0, 0.5], ["F", "2i", 0.0437, 0.2469, 0.2745], ["F", "2i", 0.0586, 0.2268, 0.7756], ["F", "2i", 0.4399, 0.7596, 0.9774], ["F", "2i", 0.4635, 0.766, 0.4705]], "relaxed_in": "r²SCAN", "starting_structure": "a calculated one from the Alexandria database"}, "values": {"filled_shells": {"Hg 5d": {"electrons_per_atom": 9.4, "centre_eV": -5.45, "lower_mark_eV": -6.8, "upper_mark_eV": -2.1}, "Cd 4d": {"electrons_per_atom": 9.8, "centre_eV": -5.85, "lower_mark_eV": -6.4, "upper_mark_eV": -3.7}, "F 2p": {"electrons_per_atom": 5.6, "centre_eV": -2.2, "lower_mark_eV": -4.7, "upper_mark_eV": -1.0}}, "states_at_the_fermi_level_per_eV_per_atom": 0.19, "mean_states_per_eV_per_atom_in_ranges_from_the_fermi_level": {"−1.5 to 0 eV": 0.78, "−0.3 to 0 eV": 0.28, "0 to 0.3 eV": 0.28, "0 to 1.5 eV": 0.11}, "shares_at_the_fermi_level_percent": {"F 2p": 74, "Hg 5d": 15, "Cd 4d": 10, "the rest": 1}, "states_at_the_fermi_level_per_eV_per_atom_of_its_element": {"Hg 5d": 0.36, "Cd 4d": 0.22, "F 2p": 0.22}}, "ground_state": {"method": "r²SCAN", "program": "our DFT code", "energy_above_hull_meV_per_atom": 34, "magnetic_order": "ferrimagnetic", "kind_of_order_is_decided_in_this_method": false}, "notes_on_the_results": {"notes": ["Within 1.5 eV of the Fermi level the density of states, per eV and atom and averaged over about 0.1 eV, is highest (1.74) at the lower end of that range. Within 1.5 eV of the Fermi level it is lowest (0.000) at the upper end of that range.", "The remaining notes are on the crystal's structure and ground state.", "The ground state's Fermi level lies about 0.2 eV above a gap of about 0.3 eV, with 1 electron between them for every 12 atoms, and about 0.3 eV below a gap of about 0.4 eV, with 1 hole between them for every 12 atoms."]}, "run_times": {"this_property": ["Our DFT code, r²SCAN single point with density of states (12 atoms, 315 k-points, 1,836-point k-mesh for the density of states, spin-polarised): 59 s on 16 vCPUs (AMD EPYC)."]}}